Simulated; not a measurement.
{"formula": "PdCu2Al4", "space_group": "I4/mmm", "property": "orbital make-up of the electronic states", "method": {"name": "r²SCAN, with Löwdin's projections of the states", "program": "our DFT code", "known_error": "In our tests on 61 crystals, our DFT code and VASP agreed within 0.05 eV on a centre and 1 point on a share nine times in ten, but another choice of orbitals often changes a share by 10 to 60% of itself, and typically moves a centre by 0.1 eV, or by 0.3 for an early metal's d and 0.7 for a metal's p."}, "notes": ["Our DFT code projects the states on free atoms' orbitals, made orthogonal by Löwdin's method, and our own script averages over energy, so counts and shares are approximate.", "A shell's centre is the mean energy of the middle 80% of its filled states, over all its element's atoms, and its marks are the means around their 10% and 90% points. Its count includes its share of the bonds, so a formally empty shell has one too.", "Energies are from the Fermi level, and states are counted down to −12 eV, or −17 for Al 3p. A shell may have gaps between its marks, so its centre is a mean and needn't be a level. Weight in a distant band can pull a mark far out, and the centre too.", "Densities of states are of both spins, and are converged to about 5%, except beside narrow peaks and in dips. Those at the Fermi level are averaged over about 0.1 eV, so beside a steep edge they take in its tail.", "The rest of the states lies in shells that aren't named, such as most elements' outer s, or in no orbital, as between the atoms. Most metals' empty p shells aren't projected on, so their neighbours' counts and shares take in part of that weight."], "values": {"filled_shells": {"Pd 4d": {"electrons_per_atom": 9.4, "centre_eV": -4.84, "lower_mark_eV": -6.5, "upper_mark_eV": -2.8}, "Cu 3d": {"electrons_per_atom": 9.7, "centre_eV": -4.29, "lower_mark_eV": -5.4, "upper_mark_eV": -3.3}, "Al 3p": {"electrons_per_atom": 2.4, "centre_eV": -4.13, "lower_mark_eV": -8.3, "upper_mark_eV": -0.9}}, "states_at_the_fermi_level_per_eV_per_atom": 0.2, "mean_states_per_eV_per_atom_in_ranges_from_the_fermi_level": {"−1.5 to 0 eV": 0.29, "−0.3 to 0 eV": 0.21, "0 to 0.3 eV": 0.2, "0 to 1.5 eV": 0.24}, "shares_at_the_fermi_level_percent": {"Al 3p": 59, "Pd 4d": 8, "Cu 3d": 8, "the rest": 26}, "states_at_the_fermi_level_per_eV_per_atom_of_its_element": {"Pd 4d": 0.11, "Cu 3d": 0.054, "Al 3p": 0.21}}, "structure": {"cell": {"a": 5.919, "c": 5.881}, "sites": [["Pd", "2a", 0, 0, 0], ["Cu", "4c", 0, 0.5, 0], ["Al", "8f", 0.25, 0.25, 0.25]], "relaxed_in": "r²SCAN", "starting_structure": "a calculated one from the Alexandria database"}, "ground_state": {"method": "r²SCAN", "program": "our DFT code", "energy_above_hull_meV_per_atom": 84, "magnetic_order": "none"}, "notes_on_the_results": {"notes": ["Within 1.5 eV of the Fermi level the density of states, per eV and atom and averaged over about 0.1 eV, is highest (0.43) at the lower end of that range. Within 1.5 eV of the Fermi level it is lowest (0.19) at +1.30 eV."]}, "run_times": {"this_property": ["Our DFT code, r²SCAN single point with density of states (7 atoms, 9×9×9 k-mesh, 16×16×16 k-mesh for the density of states): 8 s on 16 vCPUs (AMD EPYC)."]}}